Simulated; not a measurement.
{"film": "hydrogenated amorphous silicon nitride (SiN:H) with 20% H", "guest": "Pd", "charge": "0", "method": "Plane-wave PAW DFT in our DFT code, at Γ, in fixed periodic cells with one added atom of the guest. Many starts were proposed by a learned potential, and r²SCAN found every structure here, with a cutoff of 330 eV, coarse grids and a held total spin. Energies are single points at those structures, with a free spin and the program's search for lower electronic states, in r²SCAN, r²SCAN+rVV10 and PBEsol at 570 eV, and in HSE06 and DD-PBE0 at 510 eV. (The cutoffs are smooth, and the program's warnings quote their upper ends, 10% higher.) Another method may prefer another site, spin or path than r²SCAN's. DD-PBE0 is PBE0 with 1/ε∞ of exact exchange, here 0.28. A full shell with a wide gap was tested for a magnetic state only in r²SCAN. There is no spin–orbit coupling, and no thermal or zero-point term. A cell's highest filled and lowest empty Kohn–Sham levels are given where they lie at the guest, shifted for its images, which can put them outside the gap.", "cells": "The film is modelled by 5 periodic cells, with no surface, which were chosen from 12 for a low energy and a wide gap. Each was built from chosen groups, with no dangling bond, by Wooten, Winer and Weaire's bond switching on our own rough springs, at a chosen 2.5 g/cm³, so its chemistry is assumed, and a deposited film has more defects. The learned potential PET-MAD-S 1.6 then relaxed each, with or without a brief anneal, and kept whichever of 40 or more local disturbances lowered it, and r²SCAN+rVV10 relaxed it to zero stress. This record uses 4 of them. Once relaxed, the fourth has one twofold N.", "check_against_measurements": "This film and charge haven't been checked. In the method's main check, which it missed, singly charged ions' barriers in SiO₂ and As₂Se₃ were about a quarter too low. Six looser comparisons were from 56% too low to 31% too high, and four disputed or doubtful measurements were missed by factors of 2 to 9.", "known_errors": "Cells' barriers scatter by a median 21% of their mean. A missed chain leaves a barrier too high, and a missed site too low. Searched twice as hard from another seed, 11 barriers under 2.8 eV moved by a mean of 7% (37% at worst). Higher ones are usually too high: 11 moved by a mean of 12% (39% at worst), mostly downwards. The RPA, at r²SCAN's structures, differed from 113 full shells' barriers by a mean of 4%, and VASP's r²SCAN from 14 barriers by 1%. In cells four times as large, 9 barriers at charge +1 moved by a mean of 1.4%, and 3 other saddles weren't found again. Real films have rarer and deeper traps, and other defects, than a few small cells do.", "film_alone": {"atoms_in_a_cell": {"Si": 44, "N": 62, "H": 26}, "density_g_per_cm3": 2.55, "r²SCAN_permittivity_at_Γ_as_a_median_of_three_cells": {"static": 6.71, "optical": 3.53}, "gap_at_Γ_eV": {"r²SCAN": 4.3, "r²SCAN+rVV10": 4.19, "PBEsol": 3.71, "HSE06": 5.17, "DD-PBE0": 6.19}, "flaws_summed_over_these_cells": {"N with 4 bonds": 1, "N with 2 bonds": 1}}, "definitions": "A cell's barrier is the highest top on the lowest chain of hops found that takes the guest from its lowest site to a site at least 10 Å away, and counts from the lowest site. The search, in r²SCAN, pulled the guest from the low sites in many directions, ran elastic bands between some of them, converged the saddles that mattered, and relaxed to both sides of each. The other methods were run only at the first site and r²SCAN's one or two highest tops, so they can miss their own highest. It's that atom's own barrier, with no field and no other defect. The charge is the whole cell's, and the barrier has no correction for its images. The film's strain energy is that of its atoms as they stand, with the guest taken away, over the untouched film. Its lasting change compares the last site with the first, each emptied and relaxed. Two of the film's atoms count as bonded up to 0.33 Å over their covalent radii's sum, unless both are Si, Ge, B or P and they share two or more N, O or C neighbours. A bond is listed as broken or made only if their distance also changes by over 0.5 Å, and a metal's contacts with metals, Si or Ge aren't listed.", "this_charge's_mean_energy_over_the_stablest_at_mid-gap_eV": {"r²SCAN": 0.0, "HSE06": 0.0}, "mean_barrier_eV": {"r²SCAN": 2.07, "r²SCAN+rVV10": 2.07, "PBEsol": 1.98, "HSE06": 1.98, "DD-PBE0": 1.97}, "methods_spread_percent_of_r²SCAN's": 5, "methods_agree_on_the_cells'_order": true, "rates": {"about": "log₁₀ of the rate a second of such a move, from each method's mean barrier, with an assumed prefactor of 10¹³ a second, no field, and the film and the charge unchanged. An error of 0.2 eV is 1.5 powers of ten at 400 °C.", "100 °C": {"r²SCAN": -15.0, "r²SCAN+rVV10": -15.0, "PBEsol": -13.7, "HSE06": -13.7, "DD-PBE0": -13.6, "r²SCAN's_slowest_and_fastest_cells": [-28.6, -6.6]}, "400 °C": {"r²SCAN": -2.5, "r²SCAN+rVV10": -2.5, "PBEsol": -1.8, "HSE06": -1.8, "DD-PBE0": -1.7, "r²SCAN's_slowest_and_fastest_cells": [-10.1, 2.1]}}, "by_cell": {"cell 1": {"search": "9 paths that a learned potential proposed, 559 pulls (31 of them drawing together atoms of the film that had lost a bond) and 22 bands met 100 sites and 50 converged saddles, in 15,838 force calls, of which the last 3,636 gained little or nothing. It had gone on from a lower site that was found after it first ended.", "barrier_eV": {"r²SCAN": 1.94, "r²SCAN+rVV10": 1.91, "PBEsol": 2.12, "HSE06": 1.97, "DD-PBE0": 1.98}, "r²SCAN": {"lowest_site": {"film's_bonds_changed": {"broken": {"Si–H": 1, "Si–N": 1}, "made": {"N–H": 1}}, "neighbours_Å": "N 2.09, Si 2.23, Si 2.24", "guest's_Bader_charge_e": -0.91, "cell's_moment_μB": 0, "highest_filled_level": {"over_the_film's_valence_edge_eV": 0.34, "share_on_the_guest": 0.38}, "lowest_empty_level": {"over_the_film's_valence_edge_eV": 3.4, "share_on_the_guest": 0.32}, "film's_strain_energy_eV": 2.38, "atoms_within_3.6_Å_of_the_guest_xyz": "N -1.47 -0.36 -1.44; Si -0.78 1.94 0.77; Si 1.53 0.41 1.58; H -1.04 -1.16 -1.89; H -0.09 -1.63 2.50; H 0.01 1.65 -2.54; Si -1.29 0.96 -2.59; H 0.34 2.80 1.18; H 1.77 1.10 -2.23; N -1.70 1.58 2.15; N 0.67 0.70 3.15; N 2.61 -0.97 1.85; H 2.58 2.13 0.39; N 2.63 1.72 1.32; Si -3.14 -0.80 -1.18; H 1.91 -2.92 -0.33; N -1.74 3.05 -0.14"}, "highest_top": {"distance_from_the_lowest_site_Å": 9.7, "film's_bonds_changed_since_then": {"broken": {"N–H": 1}, "made": {"Si–H": 1, "Si–N": 1}}, "neighbours_Å": "N 2.18, H 2.24, Si 2.32", "guest's_Bader_charge_e": -0.08, "cell's_moment_μB": 0, "highest_filled_level": {"over_the_film's_valence_edge_eV": 0.92, "share_on_the_guest": 0.62}, "lowest_empty_level": {"over_the_film's_valence_edge_eV": 3.59, "share_on_the_guest": 0.27}, "film's_strain_energy_eV": 1.05, "atoms_within_3.6_Å_of_the_guest_xyz": "N 1.56 -0.11 -1.52; H -1.77 -1.36 -0.04; Si 2.08 -0.87 0.54; N -1.85 -1.94 0.81; N 1.17 -2.12 1.45; H 0.80 2.76 0.18; Si 1.69 1.68 -1.76; N 1.68 2.43 -0.20; N -1.07 -0.23 -2.78; Si -0.36 -2.85 0.97; Si 0.60 -0.70 -2.89; N 2.50 0.42 1.69; N -2.31 1.60 -1.27; H 1.17 -1.89 2.44; Si -1.31 1.48 -2.67; N 0.03 -3.28 -0.65; H -0.32 1.38 3.06; N -2.39 1.86 1.58; Si -2.25 2.67 0.05; N 0.29 2.15 -2.75; Si 2.93 1.82 0.78"}, "hops": [{"top_eV": 1.76, "neighbours_at_the_top_Å": "H 1.52, Si 2.29, Si 2.30", "next_site_eV": 0.65, "neighbours_there_Å": "H 1.55, N 1.96, Si 2.31", "guest_moves_Å": 0.2, "film's_largest_move_Å": 3.4, "lesser_sites_passed": 2}, {"top_eV": 1.58, "neighbours_at_the_top_Å": "H 1.83, N 2.27", "next_site_eV": 1.16, "neighbours_there_Å": "N 2.18, N 2.29", "guest_moves_Å": 3.0, "film's_largest_move_Å": 1.2, "lesser_sites_passed": 1}, {"top_eV": 1.86, "neighbours_at_the_top_Å": "N 2.39", "next_site_eV": 0.7, "neighbours_there_Å": "H 1.56, H 2.25, Si 2.26, N 2.35", "guest_moves_Å": 8.8, "film's_largest_move_Å": 1.3, "lesser_sites_passed": 12}, {"top_eV": 1.38, "neighbours_at_the_top_Å": "H 1.61, H 1.73, H 1.87, Si 2.27", "next_site_eV": 0.59, "neighbours_there_Å": "H 1.61, H 1.65, Si 2.32", "guest_moves_Å": 2.8, "film's_largest_move_Å": 1.6, "lesser_sites_passed": 2}, {"top_eV": 1.73, "neighbours_at_the_top_Å": "H 1.74, H 1.76", "next_site_eV": 1.3, "neighbours_there_Å": "H 1.83, N 2.20, Si 2.48", "guest_moves_Å": 1.6, "film's_largest_move_Å": 1.4}, {"top_eV": 1.94, "neighbours_at_the_top_Å": "N 2.18, H 2.24, Si 2.32", "next_site_eV": 1.54, "neighbours_there_Å": "H 1.87, H 2.23, N 2.26", "guest_moves_Å": 5.2, "film's_largest_move_Å": 0.9, "lesser_sites_passed": 3}], "film's_bonds_changed_at_the_end": {"broken": {"N–H": 1}, "made": {"Si–H": 1, "Si–N": 1}}, "lasting_change_in_the_film_eV": -1.27}}, "cell 2": {"search": "186 pulls and 7 bands met 86 sites and 16 converged saddles, in 7,143 force calls, of which the last 4,191 gained little or nothing.", "barrier_eV": {"r²SCAN": 1.83, "r²SCAN+rVV10": 1.83, "PBEsol": 1.73, "HSE06": 1.72, "DD-PBE0": 1.7}, "r²SCAN": {"lowest_site": {"film's_bonds_changed": "none", "neighbours_Å": "H 1.60, N 2.19", "guest's_Bader_charge_e": -0.18, "cell's_moment_μB": 0, "highest_filled_level": {"over_the_film's_valence_edge_eV": 0.52, "share_on_the_guest": 0.51}, "film's_strain_energy_eV": 1.43, "atoms_within_3.6_Å_of_the_guest_xyz": "H 0.32 1.32 0.84; N -0.35 -2.03 -0.75; Si 2.09 0.96 0.55; H -1.46 0.01 2.02; Si 0.11 -2.50 0.93; H -1.34 -2.16 -0.93; H 2.31 0.15 -1.54; H -2.16 1.82 -0.13; N -2.63 1.17 -0.76; N 2.92 0.70 -0.92; N 2.64 -0.20 1.79; N 1.52 -0.99 -2.70; Si 0.65 -2.39 -2.17; N 0.29 -2.06 2.63; N -1.97 -0.60 2.66; H 2.10 -0.05 2.64; N 1.81 -2.86 0.70"}, "highest_top": {"distance_from_the_lowest_site_Å": 6.4, "film's_bonds_changed_since_then": "none", "neighbours_Å": "H 1.67, H 2.10, Si 2.66", "guest's_Bader_charge_e": -0.18, "cell's_moment_μB": 0, "highest_filled_level": {"over_the_film's_valence_edge_eV": 1.74, "share_on_the_guest": 0.55}, "film's_strain_energy_eV": 1.46, "atoms_within_3.6_Å_of_the_guest_xyz": "H 0.82 -1.45 -0.09; H -2.04 0.30 -0.44; Si 1.24 -0.89 -1.60; N -2.14 -0.54 0.16; H 0.84 -1.38 1.90; Si 1.57 0.83 1.98; N 0.49 2.18 1.53; N 2.56 0.64 0.65; N 0.92 -0.63 2.58; H -0.85 2.03 -1.98; N 1.01 0.41 -2.79; Si -2.72 0.09 1.66; N -1.55 0.75 2.71; N 0.50 -2.30 -2.41; H -0.41 -3.43 0.36; N 3.02 -1.17 -1.29; Si -3.14 -1.44 -0.93; Si -0.48 -0.41 3.52"}, "hops": [{"top_eV": 1.42, "neighbours_at_the_top_Å": "H 1.87, N 2.23, N 2.54, Si 2.63", "next_site_eV": 1.12, "neighbours_there_Å": "N 2.17, N 2.25, Si 2.46", "guest_moves_Å": 2.9, "film's_largest_move_Å": 1.9, "lesser_sites_passed": 1}, {"top_eV": 1.48, "neighbours_at_the_top_Å": "N 2.18, N 2.65, N 2.68", "next_site_eV": 0.23, "neighbours_there_Å": "H 1.62, N 2.31", "guest_moves_Å": 2.5, "film's_largest_move_Å": 1.4, "lesser_sites_passed": 1}, {"top_eV": 1.83, "neighbours_at_the_top_Å": "H 1.67, H 2.10, Si 2.66", "next_site_eV": 0.91, "neighbours_there_Å": "H 1.55, N 2.14, Si 2.22, N 2.31, N 2.61", "guest_moves_Å": 3.5, "film's_largest_move_Å": 1.6}, {"top_eV": 1.52, "neighbours_at_the_top_Å": "H 1.55, N 2.17, N 2.39, N 2.45", "next_site_eV": 1.1, "neighbours_there_Å": "H 1.61, N 2.24, N 2.30, N 2.47", "guest_moves_Å": 0.3, "film's_largest_move_Å": 2.1}, {"top_eV": 1.34, "neighbours_at_the_top_Å": "H 2.04, H 2.25, N 2.26, N 2.30", "next_site_eV": 0.53, "neighbours_there_Å": "H 1.59, H 2.25, H 2.30", "guest_moves_Å": 2.4, "film's_largest_move_Å": 0.7, "lesser_sites_passed": 1}, {"top_eV": 0.84, "neighbours_at_the_top_Å": "H 1.54, H 2.26, H 2.27", "next_site_eV": 0.01, "neighbours_there_Å": "H 1.60, N 2.19", "guest_moves_Å": 2.1, "film's_largest_move_Å": 1.6, "lesser_sites_passed": 1}], "film's_bonds_changed_at_the_end": "none", "lasting_change_in_the_film_eV": -0.03}}, "cell 3": {"search": "210 pulls and 6 bands met 62 sites and 16 converged saddles, in 6,632 force calls, of which the last 3,984 gained little or nothing.", "barrier_eV": {"r²SCAN": 1.45, "r²SCAN+rVV10": 1.48, "PBEsol": 1.38, "HSE06": 1.34, "DD-PBE0": 1.33}, "r²SCAN": {"lowest_site": {"film's_bonds_changed": "none", "neighbours_Å": "N 2.17, N 2.28, Si 2.32, N 2.67", "guest's_Bader_charge_e": -0.11, "cell's_moment_μB": 0, "highest_filled_level": {"over_the_film's_valence_edge_eV": 0.56, "share_on_the_guest": 0.49}, "lowest_empty_level": {"over_the_film's_valence_edge_eV": 3.28, "share_on_the_guest": 0.33}, "film's_strain_energy_eV": 0.87, "atoms_within_3.6_Å_of_the_guest_xyz": "N -1.65 0.14 1.40; N 1.97 -1.14 -0.18; Si -1.20 -0.88 -1.77; H -1.30 -0.32 2.24; N 1.82 1.25 1.51; H 0.57 1.22 -2.32; Si 2.26 -0.49 1.46; N -2.61 0.05 -1.02; N 0.30 -1.95 -2.15; Si 1.07 -2.65 -0.72; Si -2.99 -0.64 0.52; Si -2.07 1.75 1.71; Si 2.97 -0.35 -1.43; N 2.77 1.36 -1.26; Si 0.73 1.94 2.72; N -0.70 2.70 2.03; N -0.30 -3.47 0.02; N 1.61 -1.42 2.78; Si 2.78 2.17 0.30; N -2.59 -2.21 1.07"}, "highest_top": {"distance_from_the_lowest_site_Å": 7.6, "film's_bonds_changed_since_then": "none", "neighbours_Å": "H 1.96, H 1.97, N 2.24, H 2.27", "guest's_Bader_charge_e": 0.0, "cell's_moment_μB": 0, "highest_filled_level": {"over_the_film's_valence_edge_eV": 1.04, "share_on_the_guest": 0.66}, "film's_strain_energy_eV": 0.51, "atoms_within_3.6_Å_of_the_guest_xyz": "H 0.09 -1.92 0.42; H -0.67 1.51 1.09; N -0.01 0.26 -2.23; H 1.60 -0.98 1.28; H -0.34 0.08 2.32; H 0.30 -0.70 -2.32; Si -2.08 1.31 0.53; H 2.26 1.43 0.65; N -2.59 -0.29 0.97; N -2.26 1.55 -1.16; N 2.15 -0.63 2.06; Si -1.80 0.51 -2.42; N 1.92 2.40 0.65; N -0.23 -0.58 3.08; Si -0.83 -3.10 0.61; H -1.08 -1.95 -2.48; Si -3.13 -1.12 -0.43; Si 1.39 1.22 -2.82; H -0.90 3.40 0.08; N -2.37 -2.70 -0.17"}, "hops": [{"top_eV": 0.95, "neighbours_at_the_top_Å": "H 1.76, H 2.27, N 2.56", "next_site_eV": 0.26, "neighbours_there_Å": "H 1.61, H 1.80", "guest_moves_Å": 3.9, "film's_largest_move_Å": 0.8, "lesser_sites_passed": 1}, {"top_eV": 1.12, "neighbours_at_the_top_Å": "H 1.79, H 1.86, N 2.68, Si 2.92", "next_site_eV": 0.65, "neighbours_there_Å": "H 1.56, H 2.00, Si 2.19, N 2.22", "guest_moves_Å": 3.3, "film's_largest_move_Å": 1.2, "lesser_sites_passed": 3}, {"top_eV": 1.21, "top_is": "the highest point of a pull or a band, as no saddle converged", "neighbours_at_the_top_Å": "H 1.53, Si 2.18, N 2.66", "next_site_eV": 0.32, "neighbours_there_Å": "H 1.55, N 2.16, Si 2.23", "guest_moves_Å": 0.6, "film's_largest_move_Å": 1.4}, {"top_eV": 1.07, "neighbours_at_the_top_Å": "H 1.57, H 1.98, Si 2.16, N 2.30", "next_site_eV": 0.76, "neighbours_there_Å": "H 1.61, N 2.18", "guest_moves_Å": 1.4, "film's_largest_move_Å": 1.7, "lesser_sites_passed": 1}, {"top_eV": 1.45, "neighbours_at_the_top_Å": "H 1.96, H 1.97, N 2.24, H 2.27", "next_site_eV": 0.54, "neighbours_there_Å": "H 2.04, N 2.14, N 2.17, Si 2.30", "guest_moves_Å": 2.4, "film's_largest_move_Å": 1.1, "lesser_sites_passed": 1}, {"top_eV": 1.11, "neighbours_at_the_top_Å": "Si 2.31, N 2.31, N 2.35, N 2.53, Si 2.56, N 2.57, N 2.66", "next_site_eV": 0.0, "neighbours_there_Å": "N 2.17, N 2.28, Si 2.32, N 2.67", "guest_moves_Å": 3.0, "film's_largest_move_Å": 0.9}], "film's_bonds_changed_at_the_end": "none", "lasting_change_in_the_film_eV": 0.0}}, "cell 4": {"search": "14 paths that a learned potential proposed, 764 pulls (124 of them drawing together atoms of the film that had lost a bond) and 20 bands met 229 sites and 87 converged saddles, in 26,775 force calls, of which the last 7,273 gained little or nothing. It had gone on from a lower site that was found after it first ended.", "barrier_eV": {"r²SCAN": 3.08, "r²SCAN+rVV10": 3.07, "PBEsol": 2.7, "HSE06": 2.87, "DD-PBE0": 2.89}, "r²SCAN": {"lowest_site": {"film's_bonds_changed": {"broken": {"Si–N": 3, "Si–H": 1}, "made": {"Si–N": 2}}, "neighbours_Å": "H 1.56, N 2.12, Si 2.31, Si 2.33", "guest's_Bader_charge_e": -0.47, "cell's_moment_μB": 0, "lowest_empty_level": {"over_the_film's_valence_edge_eV": 2.92, "share_on_the_guest": 0.28}, "film's_strain_energy_eV": 3.75, "atoms_within_3.6_Å_of_the_guest_xyz": "H -0.83 -0.85 -1.01; N 1.22 1.40 1.03; Si 1.74 -1.06 -1.09; Si -0.41 1.74 -1.50; N 0.48 -2.28 1.90; N -1.96 -1.54 1.80; H -2.60 -1.33 1.05; N 3.09 -0.22 -0.48; N -0.21 3.12 -0.46; N 0.23 0.30 3.15; H -1.83 1.72 -1.96; Si 1.21 2.93 0.51; Si 1.61 1.20 2.63; N 1.79 -0.69 -2.72; N 1.78 -2.80 -0.70; N 0.66 1.79 -2.86; Si -1.05 -2.93 1.51; N -1.26 -3.36 -0.19"}, "highest_top": {"distance_from_the_lowest_site_Å": 1.8, "film's_bonds_changed_since_then": {"broken": {"Si–N": 1}, "made": {"Si–N": 2, "Si–H": 1}}, "neighbours_Å": "H 1.58, Si 2.18, N 2.27", "guest's_Bader_charge_e": -0.33, "cell's_moment_μB": 0, "lowest_empty_level": {"over_the_film's_valence_edge_eV": 3.65, "share_on_the_guest": 0.24}, "film's_strain_energy_eV": 3.73, "atoms_within_3.6_Å_of_the_guest_xyz": "H -0.03 0.93 -1.28; Si 1.52 1.51 -0.43; N -0.30 -1.45 1.72; H -1.16 -1.67 1.20; H 2.28 -0.65 -0.55; H -1.83 -1.13 -1.40; N -2.15 -1.83 -0.73; N 0.57 -3.21 -0.20; Si 0.73 -2.82 1.52; N 2.91 1.57 0.75; Si -1.12 -3.28 -0.81; N 1.44 3.26 -0.40; N 1.96 0.47 2.98"}, "hops": [{"top_eV": 3.08, "neighbours_at_the_top_Å": "H 1.58, Si 2.18, N 2.27", "next_site_eV": 2.11, "neighbours_there_Å": "H 1.58, Si 2.14, N 2.20, N 2.30", "guest_moves_Å": 2.3, "film's_largest_move_Å": 2.2, "lesser_sites_passed": 2}, {"top_eV": 2.86, "neighbours_at_the_top_Å": "H 1.58, H 1.72, Si 2.20", "next_site_eV": 2.27, "neighbours_there_Å": "H 1.59, H 1.73, H 1.75, Si 2.18", "guest_moves_Å": 2.5, "film's_largest_move_Å": 2.3, "lesser_sites_passed": 5}, {"top_eV": 2.78, "neighbours_at_the_top_Å": "H 1.53, H 2.16, Si 2.25, N 2.44, N 2.44, Si 2.71", "next_site_eV": 2.47, "neighbours_there_Å": "H 1.59, N 2.32, N 2.38, Si 2.62", "guest_moves_Å": 2.2, "film's_largest_move_Å": 1.5, "lesser_sites_passed": 1}, {"top_eV": 2.88, "neighbours_at_the_top_Å": "H 1.56, N 2.42, N 2.46, Si 2.73", "next_site_eV": 1.96, "neighbours_there_Å": "H 2.04, N 2.23, H 2.27, N 2.42", "guest_moves_Å": 3.6, "film's_largest_move_Å": 0.8, "lesser_sites_passed": 1}, {"top_eV": 2.45, "neighbours_at_the_top_Å": "N 2.09, H 2.14, H 2.21, Si 2.62", "next_site_eV": 2.11, "neighbours_there_Å": "N 2.06, N 2.16, Si 2.83", "guest_moves_Å": 1.5, "film's_largest_move_Å": 1.5}, {"top_eV": 2.8, "neighbours_at_the_top_Å": "N 2.35, Si 2.38, N 2.59", "next_site_eV": 2.03, "neighbours_there_Å": "H 1.61, Si 2.18, N 2.23, N 2.48, Si 2.77", "guest_moves_Å": 2.9, "film's_largest_move_Å": 1.4}], "film's_bonds_changed_at_the_end": {"broken": {"Si–N": 2}, "made": {"Si–N": 3, "Si–H": 1}}, "lasting_change_in_the_film_eV": -0.25}}}, "run_times": ["further relaxations at one charge, in r²SCAN at the searches' cutoff, in our DFT code, 4 runs (133 atoms): 67 to 83 s each on one H100.", "a stretch of the search for hops, in r²SCAN at the searches' cutoff, in our DFT code, 10 runs (133 atoms): 313 to 1,229 s each on one H100.", "bands that could complete a lower chain, in r²SCAN at the searches' cutoff, in our DFT code, 3 runs (133 atoms): 25 to 51 s each on one H100.", "relaxations of the film with the guest taken out, in r²SCAN at the searches' cutoff, in our DFT code, 6 runs (132 atoms): 143 to 353 s each on 4 vCPUs (AMD EPYC 9755).", "single points in r²SCAN, with the search for lower states, in our DFT code, 16 runs (132 to 133 atoms): 52 to 525 s each on 8 vCPUs (AMD EPYC 9755, Intel Xeon 6975P-C).", "searches for saddles and their ends with a learned potential, and not DFT, 6 runs (133 atoms): 144 to 272 s each on one shared H100.", "saddles from proposed paths, in r²SCAN at the searches' cutoff, in our DFT code, 3 runs (133 atoms): 61 to 184 s each on one H100.", "single points in r²SCAN, then r²SCAN+rVV10, then PBEsol, with the search for lower states, in our DFT code, 9 runs (133 atoms): 150 to 245 s each on 8 vCPUs (AMD EPYC 9755).", "single points in HSE06, then DD-PBE0, with the search for lower states, in our DFT code, 6 runs (133 atoms): 27 to 39 s each on one H100.", "single points in HSE06, then DD-PBE0, with the search for lower states, in our DFT code, 3 runs (133 atoms): 552 to 836 s each on 16 vCPUs (Intel Xeon 6975P-C)."]}